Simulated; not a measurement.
{"formula": "Li2Ca2IrO6", "space_group": "C2/m", "property": "band gap", "method": {"name": "HSE06, without phonons or spin–orbit coupling", "program": "dft", "known_error": "In our one test on a magnet of a 4d or 5d metal HSE06's gap was about 2 eV wider than the measured one, and in 44 magnetic insulators of 3d metals it missed by 0.7 eV on average."}, "notes": ["Whether the gap is direct is judged in the zone of the magnetic cell, which is twice as large as the crystal's primitive cell and folds its bands.", "Spin–orbit coupling, which is left out, may change this gap.", "The remaining notes are on the crystal's structure and ground state.", "The magnetic orders were compared without spin–orbit coupling, which is strong on Ir, and can change which is lowest.", "r²SCAN can choose the wrong magnetic order, or give one to a crystal that really has none."], "values": {"band_gap_eV": 2.31, "gap_type": "indirect", "least_direct_gap_eV": 2.35, "band_gap_with_spin_orbit_eV": null}, "structure": {"cell": {"a": 5.706, "b": 9.864, "c": 5.129, "beta": 103.7}, "sites": [["Li", "4g", 0, 0.1229, 0], ["Ca", "4h", 0, 0.3374, 0.5], ["Ir", "2c", 0, 0, 0.5], ["O", "4i", 0.223, 0, 0.2684], ["O", "8j", 0.1822, 0.1446, 0.7167]], "relaxed_in": "r²SCAN", "starting_structure": "a calculated one from the Alexandria database"}, "ground_state": {"method": "r²SCAN", "program": "dft", "energy_above_hull_meV_per_atom": 89, "band_gap_eV": 1.07, "band_gap_with_spin_orbit_eV": 0.92, "magnetic_order": "antiferromagnetic"}, "notes_on_the_results": {"notes": ["HSE06 with spin–orbit coupling isn't set up here for magnets. The change that the coupling makes in r²SCAN would leave a gap of 2.17 eV, but what it does to this partly filled shell there needn't hold in HSE06."]}, "run_times": {"this_property": ["HSE06 single point with band energies (22 atoms, 30 k-points, bands at 6 k-points, spin-polarised): 47 s on 16 vCPUs (Intel Xeon)."]}}